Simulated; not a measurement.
{"formula": "Sr2ScWO6", "space_group": "R-3", "property": "effective masses", "method": {"name": "r²SCAN+U without spin–orbit coupling or phonons, as the bare bands' conductivity masses, averaged over each edge's carriers at 300 K", "program": "The DFT code and BoltzTraP2 26.3.1", "known_error": "We have no test on magnets, whose masses depend strongly on the functional and the U."}, "notes": ["A carrier's mass is the harmonic mean over directions.", "The distance to the next band is the least at one k-point, among the states within 0.1 eV of the edge.", "The masses are averaged over magnetic domains.", "Spin–orbit coupling on its heavy atoms can change the masses markedly.", "The moments are held in their order, which a real crystal may have lost at 300 K. Another order, even of nearly the same energy, can halve or double a heavy mass.", "These masses can depend strongly on the U, and with the same U two codes differed by a quarter in one of our tests. Real carriers in such a crystal may hop as small polarons, which are left out.", "The remaining notes are on the crystal's structure and ground state.", "The gap in r²SCAN+U may be too narrow, but a U on Mo or W can also open a gap in a crystal that is really a metal.", "The magnetic orders were compared without spin–orbit coupling, which is strong on W, and can change which is lowest.", "r²SCAN+U can choose the wrong magnetic order, or give one to a crystal that really has none.", "A U can give moments to a compound with one d electron that really has none, as it does the metal SrVO₃, and VO₂, whose ions really pair.", "With a U, an order of the d orbitals can distort a crystal far more than it really does."], "caution": "The crystal's structure or ground state is in some doubt; see the notes after the results.", "structure": {"cell": {"a": 5.735, "c": 13.625}, "sites": [["Sr", "6c", 0, 0, 0.251], ["Sc", "3a", 0, 0, 0], ["W", "3b", 0, 0, 0.5], ["O", "18f", 0.0079, 0.4502, 0.2467]], "relaxed_in": "r²SCAN+U (U = 3 eV on W)", "starting_structure": "a calculated one, made by putting other elements into a structure from the Materials Project or the Crystallography Open Database and relaxing it with the learned potential PET-OMat"}, "values": {"electron_mass_mₑ": 0.9, "electron_masses_by_direction_mₑ": {"in the ab plane": 0.97, "along c": 0.8}, "electron_density_of_states_mass_mₑ": 1.3, "effective_density_of_conduction_states_at_300_K_per_cm3": 3.8e+19, "distance_to_the_next_conduction_band_of_its_spin_eV": 0.0, "hole_mass_mₑ": 2.9, "hole_masses_by_direction_mₑ": {"in the ab plane": 3.3, "along c": 2.4}, "hole_density_of_states_mass_mₑ": 6.0, "effective_density_of_valence_states_at_300_K_per_cm3": 3.7e+20, "distance_to_the_next_valence_band_of_its_spin_eV": 2.49}, "ground_state": {"method": "r²SCAN+U", "program": "dft", "energy_above_hull_meV_per_atom": 0, "magnetic_order": "antiferromagnetic"}, "notes_on_the_results": {"notes": ["The magnetic cell is twice as large as the crystal's primitive cell. That folds the bands, so the next band can be the same one, brought from another wavevector.", "The remaining notes are on the crystal's structure and ground state.", "The crystal's relaxation began in space group I4/m with 10 atoms in the primitive cell, and didn't keep that symmetry.", "The lowest calculated mixture of competing phases rests on the fitted energy of W, with which that metal's compounds are usually off by 0.1 eV for each of its atoms, and seldom by over 0.3. Alloys and other metal-rich compounds of W are left out in r²SCAN+U, and one of them might lower the mixture."]}, "run_times": {"this_property": ["r²SCAN+U single point with band energies, 6 runs (20 atoms, 180 k-points, spin-polarised): from 24 s (bands at 1 k-point) to 78 s (bands at 264 k-points) on 16 vCPUs (AMD EPYC), summing to 5.1 min.", "BoltzTraP2, band interpolation and Boltzmann transport (20 atoms, 6 bands, 630 irreducible k-points): 9 s on 4 vCPUs (Intel Xeon).", "Together these used 82 vCPU-minutes."]}}